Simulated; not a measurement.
{"formula": "K2AcBiTe4", "space_group": "P2/m", "property": "relaxed structure and formation energy", "method": {"name": "r²SCAN+rVV10", "program": "dft", "known_error": "On compounds with a large volume per atom in our tests, it missed measured formation enthalpies by 0.06 eV per atom and volumes by 1.7% on average."}, "notes": ["A learned potential took the relaxation's first steps, and DFT finished it. No distortion of lower symmetry was looked for, except any that an order of spins or orbitals brings, so the crystal may be unstable against one.", "The values with spin–orbit coupling rest on a further run, with no atom moved. All the others leave it out. In our tests on four compounds of Pb, formation energies lay 0.12 eV per atom below measured enthalpies on average without the coupling, and 0.03 below with it.", "The hull is built from a list of measured and predicted phases of these elements, in the same method. Most of those were relaxed by a learned potential and then loosely by DFT, which in a few left the potential's cell as it was.", "Without spin–orbit coupling, which lowers free atoms of Tl, Pb, Bi and Po, the cohesive energy is too high.", "A label such as K1 counts that element's sites, in the structure's order.", "The formation energy is relative to bcc K, rhombohedral Bi, fcc Ac and trigonal Te.", "Our list of phases has no other structure of this formula, so none was compared.", "Actinium has no stable isotope, so this crystal is radioactive.", "Without spin–orbit coupling, the gap in r²SCAN+rVV10 of a compound of Pb, Bi or Po can be far wider than the real one, as it is in PbTe and Bi₂Te₃.", "With spin–orbit coupling a gap in r²SCAN+rVV10 is usually too narrow, so it needn't be nearer the real one than the gap without."], "values": {"formation_energy_eV_per_atom": -1.226, "energy_above_hull_meV_per_atom": 19, "cohesive_energy_eV_per_atom": 3.51, "band_gap_eV": 1.71, "gap_is_direct": false, "least_direct_gap_eV": 1.85, "density_g_per_cm3": 5.5, "volume_Å3_per_atom": 38.68, "magnetic_order": "none", "formation_energy_with_spin_orbit_eV_per_atom": -1.19, "band_gap_with_spin_orbit_eV": 1.05, "least_direct_gap_with_spin_orbit_eV": 1.21, "dimensions_of_bonding": 3, "is_polar": false, "nearest_neighbours_Å": {"Bi–Te": 3.19, "Ac–Te": 3.31, "K–Te": 3.47}, "neighbours": {"K1": "6 Te at 3.47 Å [KTe₆ octahedron, angles 81 to 99°]", "K2": "6 Te at 3.59 Å [KTe₆ octahedron, angles 82 to 98°]", "Bi": "6 Te at 3.19 Å [BiTe₆ octahedron, angles 86 to 94°]", "Ac": "6 Te (4 at 3.31 and 2 at 3.32 Å) [AcTe₆ octahedron, angles 86 to 94°]", "Te1": "2 Bi at 3.19 Å, 1 Ac at 3.32 Å and 3 K (1 at 3.47 and 2 at 3.59 Å)", "Te2": "1 Bi at 3.19 Å, 2 Ac at 3.31 Å and 3 K (2 at 3.47 and 1 at 3.59 Å)"}, "lowest_mixture_of_other_formulas": [{"formula": "KAcTe2", "space_group": "R-3m", "share_of_atoms": 0.5, "formation_energy_eV_per_atom": -1.76, "structure_is_by_analogy": true}, {"formula": "KBiTe2", "space_group": "R-3m", "share_of_atoms": 0.5, "formation_energy_eV_per_atom": -0.729, "structure_is_by_analogy": true}], "energy_above_that_mixture_meV_per_atom": 19}, "structure": {"cell": {"a": 8.109, "b": 4.684, "c": 8.584, "beta": 108.4}, "sites": [["K", "1a", 0, 0, 0], ["K", "1e", 0.5, 0.5, 0], ["Bi", "1f", 0, 0.5, 0.5], ["Ac", "1g", 0.5, 0, 0.5], ["Te", "2m", 0.2271, 0, 0.7181], ["Te", "2n", 0.2461, 0.5, 0.2747]], "relaxed_in": "r²SCAN+rVV10", "before_relaxation": {"source": "a calculated one from the Alexandria database", "space_group": "P2/m", "cell": {"a": 8.172, "b": 4.724, "c": 8.753, "beta": 108.2}, "sites": [["K", "1a", 0, 0, 0], ["K", "1e", 0.5, 0.5, 0], ["Bi", "1f", 0, 0.5, 0.5], ["Ac", "1g", 0.5, 0, 0.5], ["Te", "2m", 0.2268, 0, 0.7141], ["Te", "2n", 0.2485, 0.5, 0.2788]]}}, "notes_on_the_results": {"notes": ["Through its 6 Te, Bi shares edges with 2 Bi and 4 Ac. Through its 6 Te, Ac shares edges with 4 Bi and 2 Ac. That count leaves out K.", "No moments survive from a start with parallel spins.", "The band gap is indirect, from Γ to the zone-boundary point k = (0.5, 0, 0). The least direct gap lies at the zone-boundary point k = (0, 0, 0.5). Here k is in the reciprocal axes of the conventional cell."]}, "run_times": {"relaxation_and_ground_state": ["The learned potential PET-MAD, first guess at the structure, which DFT may not use (8 atoms): 11 s on 4 vCPUs (AMD EPYC).", "r²SCAN+rVV10 single point, 2 runs (8 atoms): 22 s (24 k-points) and 85 s (32 k-points, spin-polarised) on 4 vCPUs (Intel Xeon).", "r²SCAN+rVV10 relaxation (8 atoms, 32 k-points, 9 steps): 5.0 min on 4 vCPUs (Intel Xeon).", "r²SCAN+rVV10 relaxation (8 atoms, 120 k-points, 2 steps): 43 s on 16 vCPUs (Intel Xeon).", "r²SCAN+rVV10 single point with band energies (8 atoms, 32 k-points, bands at 89 k-points): 20 s on 16 vCPUs (Intel Xeon).", "r²SCAN+rVV10 single point with band energies (8 atoms, 32 k-points, bands at 37 k-points): 60 s on 4 vCPUs (Intel Xeon).", "r²SCAN+rVV10+SOC single point with band energies, 2 runs (8 atoms, 24 k-points): 40 s (bands at 12 k-points) and 4.3 min (with a search for the band edges over many further k-points) on 16 vCPUs (Intel Xeon).", "Together these used 2.1 vCPU-hours."]}}